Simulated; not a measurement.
{"formula": "MgCr2O2(PO4)2", "space_group": "P-1", "property": "magnetic ordering temperature, exchange couplings and magnons", "method": {"name": "r²SCAN+U (U = 1 eV on Cr) fit to collinear orders' energies, with a classical Monte Carlo", "program": "The DFT code and UppASD 6.0.2", "known_error": "On oxides and fluorides with a U it was mostly too low, and came within a quarter of the measured ordering temperature for 7 of 9 in our first test but only 1 of 11 in a second, where it gave 0.1 to 2 times the measured one, and it was far too high for a ferromagnetic iodide."}, "notes": ["The couplings are from the energies of collinear orders, with the relaxed crystal held. 27 runs were made, in cells of up to 30 atoms. The k-meshes have 60 to 120 points.", "The Curie–Weiss temperature is much rougher than an ordering temperature, and can have the wrong sign where couplings compete.", "A coupling's neighbours are the number of such pairs that an atom of its first site has, on average.", "With the same couplings, quantum spins S would have mean-field and Curie–Weiss temperatures (S + 1)/S times as large as these classical ones.", "With a U the couplings and magnons may still be too strong. Classical spins order too low, which can hide that in the temperature.", "An element's sites are numbered as they come in the structure.", "The remaining notes are on the crystal's structure and ground state.", "r²SCAN+U can choose the wrong magnetic order, or give one to a crystal that really has none."], "caution": "Some of these results are doubtful; see the notes after them.", "structure": {"cell": {"a": 5.043, "b": 5.288, "c": 6.925, "alpha": 109.5, "beta": 108.58, "gamma": 93.74}, "sites": [["Mg", "1a", 0, 0, 0], ["Cr", "1c", 0, 0.5, 0], ["Cr", "1g", 0, 0.5, 0.5], ["P", "2i", 0.3645, 0.1478, 0.73], ["O", "2i", 0.0451, 0.3895, 0.2303], ["O", "2i", 0.2399, 0.2345, 0.9166], ["O", "2i", 0.2435, 0.8516, 0.5844], ["O", "2i", 0.3172, 0.3491, 0.6123], ["O", "2i", 0.309, 0.8236, 0.1617]], "relaxed_in": "r²SCAN+U (U = 1 eV on Cr)", "starting_structure": "a calculated one from the Materials Project"}, "values": {"curie_temperature_K": 80, "mean_field_temperature_K": 331, "curie_weiss_temperature_K": 331, "model_keeps_the_order": true, "magnon_bandwidth_meV": 169, "spin_wave_stiffness_meV_Å2": 52, "exchange_stiffness_pJ_per_m": 0.52, "mean_spins_with_what_they_induce_μB": {"Cr1": 2.0, "Cr2": 2.0}, "chief_couplings": [{"pair": "Cr1–Cr2", "distance_Å": 3.46, "neighbours": 2, "J_meV": 41.0}, {"pair": "Cr1–Cr2", "distance_Å": 5.13, "neighbours": 2, "J_meV": 0.42}, {"pair": "Cr1–Cr2", "distance_Å": 5.27, "neighbours": 2, "J_meV": 0.42}, {"pair": "Cr1–Cr2", "distance_Å": 6.21, "neighbours": 2, "J_meV": 0.39}, {"pair": "Cr1–Cr1", "distance_Å": 6.93, "neighbours": 2, "J_meV": 1.1}]}, "ground_state": {"method": "r²SCAN+U", "program": "dft", "energy_above_hull_meV_per_atom": 76, "magnetic_order": "ferromagnetic"}, "notes_on_the_results": {"notes": ["They are fitted to E = −Σ J e·e over pairs of unit vectors, so a positive J favours parallel spins. There are 16 couplings, out to 7.2 Å, which take in those of longer bonds. Of the couplings, 11 are too small to tell from none, and taken as none. The fit has no separate term for one bond within that reach, at 6.97 Å, so its coupling is either missing or taken in by others. The fit misses the energies by 0.50 meV per spin, where those energies span 85 meV per spin.", "All of one atom's couplings add up to: Cr1 +86.7, Cr2 +84.4 meV.", "In the model this order is stable against every small turn, so no spiral, canting or other order lies lower.", "The magnons are from linear spin-wave theory without anisotropy. Their stiffness is the geometric mean of three principal values that run from 12 to 520 meV Å².", "The remaining notes are on the crystal's structure and ground state.", "Another structure of this formula, one from the Materials Project in space group P1, lies 40 meV per atom below the crystal.", "In our tests on oxides of tetravalent or pentavalent Cr, so narrow a gap in r²SCAN with a U was typically a quarter of HSE06's. So it may be several times too narrow, though the only one that we could set against measurement was too wide."]}, "run_times": {"this_property": ["r²SCAN+U single point, 27 runs (spin-polarised): from 16 s (15 atoms, 120 k-points) to 73 s (30 atoms, 4×4×4 k-mesh) on 16 vCPUs, summing to 15 min.", "UppASD, classical Heisenberg Monte Carlo temperature scan with the model's ground state and spin waves (2 spins and 9 couplings per cell, supercells of some thousands of spins): 14 s on 16 vCPUs (AMD EPYC).", "Together these used 4.1 vCPU-hours."]}}